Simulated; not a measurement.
{"formula": "AgBiP2Se6", "space_group": "R-3", "property": "point defect", "of": {"defect": "I on Se's site", "site": ["Se", "18f", 0.0009, 0.3746, 0.6274]}, "method": {"name": "r²SCAN+rVV10 supercell at one k-point, searched from several starting structures in PBEsol, corrected for its size, and set against HSE06's band edges", "program": "VASP 6.6.1, with our DFT code for the band edges and the permittivity, and pydefect 0.10.1 for the correction", "known_error": "Twenty donors' levels were 0.15 eV from measured ones on average, but the seven deeper than 0.1 eV were 0.4 off and the worst 1.4; formation energies were 0.5 eV off for Schottky and Frenkel pairs, nearly all in halides, and a like calculation of neutral oxygen vacancies was 0.8 eV off."}, "notes": ["I₂ is taken as no richer than at 1000 K and 1 bar, and all else is at 0 K.", "Only the nearest neighbours are listed, so longer bonds may be left out.", "The remaining notes are on the crystal's structure and ground state.", "r²SCAN+rVV10 puts Cu's and Ag's filled d levels too high, so such a compound's gap is typically 0.6 to 1.1 eV too narrow, and can close.", "With spin–orbit coupling a gap in r²SCAN+rVV10 is usually too narrow, so it needn't be nearer the real one than the gap without."], "caution": "Some of these results are doubtful; see the notes after them.", "values": {"host_band_gap_eV": 2.04, "stable_charges": [1, -1], "further_charges_may_be_stable": true, "transition_levels": [{"charges": "+1/-1", "above_valence_band_eV": 1.07, "below_conduction_band_eV": 0.98}], "formation_energy_with_fermi_level_at_valence_band_top_eV": {"+1": 0.79, "0": 1.86, "-1": 2.92}, "formation_energy_with_fermi_level_in_mid_gap_eV": 1.81, "growth_for_these_energies": {"favours_the_defect": "most", "chemical_potentials_from_elements_at_0_K_eV": {"I": -1.06, "Se": -0.25}, "in_equilibrium_with": ["I₂ gas at 1000 K and 1 bar", "solid Ag₃P₁₁ from the Materials Project", "solid Bi₂Se₃ from the Materials Project", "solid AgBiSe₂ from the Materials Project"]}, "capture_of_a_carrier": {"charge_before": -1, "captures": "hole", "zero_phonon_line_eV": 1.06, "relaxation_energy_eV": 0.46, "mean_phonon_energy_meV": 14, "huang_rhys_factor": 32.4, "classical_barrier_to_nonradiative_capture_eV": 0.2, "emission_peak_if_radiative_eV": 0.6, "emission_width_at_300_K_eV": 0.37}}, "structure": {"cell": {"a": 6.665, "c": 40.044}, "sites": [["Ag", "6c", 0, 0, 0.0932], ["Bi", "6c", 0, 0, 0.4125], ["P", "6c", 0, 0, 0.2223], ["P", "6c", 0, 0, 0.2789], ["Se", "18f", 0.0009, 0.3746, 0.6274], ["Se", "18f", 0.0113, 0.6475, 0.8716]], "relaxed_in": "r²SCAN+rVV10", "starting_structure": "a measured one from the Crystallography Open Database"}, "ground_state": {"method": "r²SCAN+rVV10", "program": "our DFT code", "energy_above_hull_meV_per_atom": 0, "magnetic_order": "none"}, "notes_on_the_results": {"notes": ["Charges from +3 to −1 were calculated, in a supercell of 60 atoms whose images lie 11.5 Å apart. There, at one mean-value k-point, away from Γ, VASP relaxed 16 defect structures with PBEsol, and then, with r²SCAN+rVV10, the best at each charge that the defect held. A relaxation stops, often at its first step in the second functional, once it is predicted to gain under 4 meV more in the first or 8 meV in the second, and that gain is counted. One that runs out of steps may have up to 50 meV left. The size correction (after Kumagai and Oba) uses a static permittivity taken as 8 to 25 by axis. In our DFT code's perturbation theory with r²SCAN a polar vibration is too near zero in frequency to fix the permittivity, and that vibration is taken as real and very soft. Of two sites it is on the one that is lowest at a charge of +1, by 0.17 eV in PBEsol. Its other charges were started only there, and on another site its levels may differ.", "Aligned by the mean electrostatic potential, HSE06's valence-band top lies 0.21 eV below r²SCAN+rVV10's, and its conduction-band bottom 0.20 eV above r²SCAN+rVV10's, whose gap is 1.62 eV with the supercell's settings. These values leave out spin–orbit coupling, which narrows the ground state's gap by 0.36 eV. Unless it is said below, a deep level stays put while those edges move, so its depth changes by that edge's shift.", "The level (+1/−1) takes more than one electron at once, but there the charge 0 lies 0.01 eV higher, so near that a negative U isn't shown.", "At a charge of +1, it has 1 P at 2.50 Å, where Se had 1 P at 2.19 Å, and lies 0.3 Å off the site. At a charge of −1, it has 1 Bi at 2.97 Å, 1 Ag at 3.11 Å, 1 P at 3.22 Å and 3 Se at 3.38 to 3.60 Å, where Se had 1 P at 2.19 Å, 1 Bi at 2.96 Å, 1 Ag at 3.01 Å and 2 Se at 3.63 to 3.78 Å, and lies 0.8 Å off the site, and one Se atom has moved 0.8 Å away from the defect's site.", "At a charge of −1 the defect can capture a hole from the valence-band top, which frees 1.06 eV. The atoms then move, by 9.5 amu^½ Å in mass-weighted distance, and give 0.46 eV to phonons, so the emission peaks at 0.60 eV. Of that relaxation, 0.09 eV is the correction for the cell's size, mostly for the ions' polarisation beyond it. The motion and its forces are only those within the cell. By the forces that set off that motion, the phonons' mean energy is 14 meV, and so the Huang–Rhys factor is 32. That makes the band 0.19 eV wide at half its height in the cold, and 0.37 eV at 300 K. The two states' parabolas cross 0.20 eV up, which is the classical barrier to capture without light. Any error in HSE06's gap passes into these energies. This capture is at the level (0/−1), 1.06 eV above the valence-band top and 0.98 eV below the conduction-band bottom. That isn't among the levels above, since the state at a charge of 0 misses being stable by 0.01 eV where it comes nearest. In that state, with one unpaired electron and 61% of the atoms' spin on one I and one P, it has 1 P at 2.90 Å, 1 Bi at 3.10 Å, 1 Ag at 3.21 Å and 2 Se at 3.50 Å, where Se had 1 P at 2.19 Å, 1 Bi at 2.96 Å, 1 Ag at 3.01 Å and 1 Se at 3.63 Å, and lies 0.5 Å off the site. Stiff modes rule the phonons' mean energy, so the Huang–Rhys factor is a lower bound. In our tests in GaN, this method's emission peaks were 0.15 to 0.9 eV too low.", "The remaining notes are on the crystal's structure and ground state.", "The ground state's band edges weren't searched for again with spin–orbit coupling, so its gap with that may be too wide."]}, "run_times": {"this_property": ["Our DFT code, r²SCAN single point (20 atoms, 25 k-points): 11 s on 4 vCPUs (AMD EPYC).", "Our DFT code, r²SCAN single point (20 atoms, 98 k-points): 10 s on 16 vCPUs (AMD EPYC).", "Our DFT code, r²SCAN single point with band energies, 3 runs (20 atoms, 25 k-points): from 8 s (bands at 19 k-points) to 10 s (bands at 41 k-points) on 16 vCPUs (AMD EPYC), summing to 27 s.", "Our DFT code, r²SCAN single point with band energies (20 atoms, 49 k-points, bands at 4 k-points): 20 s on 4 vCPUs (AMD EPYC).", "Our DFT code, HSE06 single point with band energies (20 atoms, 25 k-points, bands at 3 k-points): 3.7 min on 16 vCPUs (AMD EPYC).", "Our DFT code, r²SCAN DFPT Γ-point phonons, permittivity and Born charges with their ground state (20 atoms, 32 k-points, further k-points of its own for the field's response): 3.4 min on 16 vCPUs (AMD EPYC).", "pydefect, finite-size charge corrections, 16 runs: 2 s each on 4 vCPUs (Intel Xeon), summing to 32 s.", "Its runs, timed or not, include those on the perfect crystal, and any on an element, but not those behind its hull of competing phases."]}}